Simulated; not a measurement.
{"material": "amorphous Hf₇₃Ti₂₇ oxide", "nominal_atomic_percent": {"Hf": 24.33, "O": 66.67, "Ti": 9.0}, "how_its_cells_were_made": "The learned potential PET-MAD-S 1.6 cooled 6 melts of about 100 atoms (starting temperature 4300 to 4500 K) at 94 to 99 K/ps, with its pressure corrected to DFT's, to 45% of their starting temperature, and then to 300 K in a few ps. VASP, in r²SCAN+rVV10 without spin, then relaxed each glass's atoms and volume at 0 K. Springs kept the hot anions from pairing. So fast a quench leaves more disorder than a real glass has, and the composition may really crystallise or unmix.", "cell": "Number 4 of 6. One cell's values scatter about the glass's.", "atoms_in_the_cell": {"Hf": 25, "O": 68, "Ti": 9}, "structure": {"method": "A learned potential's quench, last relaxed in r²SCAN+rVV10 by our DFT code.", "cubic_cell_side_angstrom": 10.586, "positions_angstrom": {"Hf": [[4.74, 4.35, 1.74], [7.74, 0.5, 6.3], [0.42, 5.24, 9.51], [0.69, 10.06, 6.25], [7.69, 10.0, 9.57], [6.36, 8.98, 3.4], [0.32, 2.41, 1.21], [9.5, 7.83, 8.04], [9.04, 6.66, 3.91], [5.7, 7.07, 0.25], [2.49, 7.6, 0.27], [1.23, 6.75, 5.82], [8.1, 4.21, 1.52], [3.01, 2.71, 9.66], [1.12, 9.55, 2.95], [3.96, 6.03, 8.15], [6.25, 5.33, 4.95], [6.1, 2.14, 9.95], [5.73, 1.85, 3.81], [9.88, 1.73, 4.17], [3.85, 10.03, 8.91], [7.57, 4.93, 8.59], [9.62, 7.74, 0.98], [2.55, 1.9, 3.84], [4.86, 2.64, 6.88]], "O": [[7.65, 0.94, 0.39], [7.48, 4.74, 6.56], [2.91, 7.37, 6.91], [10.33, 7.98, 3.01], [6.42, 5.43, 1.18], [8.85, 6.12, 1.98], [2.39, 6.35, 4.16], [8.38, 1.15, 8.23], [10.25, 8.18, 6.1], [1.94, 4.98, 6.47], [7.16, 8.25, 10.41], [0.63, 6.65, 0.45], [2.06, 3.2, 0.71], [5.38, 6.44, 6.43], [7.58, 3.6, 10.24], [8.1, 4.74, 4.07], [4.22, 7.6, 9.51], [0.36, 6.49, 7.87], [9.04, 6.2, 9.58], [4.72, 3.64, 10.41], [1.09, 0.55, 4.48], [9.49, 0.09, 5.44], [6.92, 9.44, 5.35], [10.13, 5.69, 5.24], [7.69, 0.96, 3.82], [4.56, 8.34, 4.45], [9.03, 2.55, 2.33], [5.45, 7.89, 2.11], [9.45, 3.9, 7.92], [0.2, 3.2, 5.45], [2.41, 5.82, 9.49], [10.58, 9.72, 8.08], [2.62, 8.31, 2.32], [7.77, 9.37, 7.62], [0.75, 9.18, 0.89], [6.41, 3.09, 2.22], [4.41, 1.4, 0.52], [5.88, 1.17, 5.87], [7.22, 7.21, 4.51], [5.84, 5.78, 9.08], [2.24, 0.69, 9.61], [9.48, 8.94, 9.92], [5.01, 8.98, 7.26], [4.11, 0.58, 3.86], [6.37, 3.07, 8.15], [3.99, 2.98, 3.01], [8.46, 2.43, 5.61], [2.94, 2.41, 5.82], [3.73, 6.17, 1.29], [3.73, 3.98, 7.97], [1.83, 8.79, 4.96], [10.04, 4.03, 0.43], [10.39, 1.24, 10.12], [1.23, 3.39, 8.71], [2.25, 0.57, 2.13], [2.05, 8.79, 9.25], [3.84, 9.45, 0.38], [10.07, 0.36, 2.44], [5.5, 3.5, 5.12], [5.85, 0.01, 9.35], [0.5, 1.47, 7.25], [8.11, 9.16, 2.24], [0.86, 2.73, 3.11], [4.94, 5.56, 3.47], [2.74, 10.16, 6.98], [4.25, 1.49, 8.44], [5.94, 0.11, 2.36], [7.8, 6.95, 7.42]], "Ti": [[6.56, 8.06, 6.58], [0.79, 10.05, 9.76], [3.56, 8.83, 6.0], [1.56, 3.3, 6.72], [9.06, 4.13, 5.87], [4.05, 0.12, 1.66], [8.18, 0.45, 2.1], [3.72, 7.02, 3.2], [9.97, 2.1, 8.48]]}}, "density": {"method": "The volume that VASP's r²SCAN+rVV10 gave after the learned potential's quench.", "known_error": "It was 4% from the measured density (root mean square) in 45 oxide glasses and dense films.", "g_per_cm3": 8.37}, "thermal_conductivity": {"method": "Calculated by the harmonic theory of Allen and Feldman, in r²SCAN+rVV10 without spin, by our plane-wave PAW DFT code. That relaxed the cell's atoms again at its volume, to 0.003 eV/Å, and found its force constants by perturbation theory, at 500 eV and Γ. They were interpolated to 4×4×4 wavevectors, with the long-ranged forces of the Born charges. A mode's diffusivity sums its couplings to the others by the heat flux, and we gave that sum's delta function a Gaussian's standard deviation of 1.1 meV, which is four spacings of the lower half of the modes. The modes have Bose–Einstein statistics, and the structure is frozen at every temperature. Anharmonicity, the long free paths of sound waves, any electrons' heat and a film's interfaces are left out.", "known_error": "It usually reads low, and it failed its check on films. For about 55 bulk oxide glasses at room temperature, it gave a median 0.8 of the measured value, and 0.65 to 1.1 for eight in ten. About a quarter of those were measured as diffusivities, which we multiplied by our own heat capacities. For 19 oxide and nitride films the median was 0.8 too, but that range was 0.5 to 1.6, and it predicted the changes between one laboratory's films no better than assuming none. In–Zn and In–Ga–Zn oxides read 0.45 to 0.75, and no oxide of Hf or Zr could be checked. Other temperatures are nearly unchecked, and the cold values can be much lower still, as Si₃N₄'s was at 100 K.", "at_300_k_w_per_m_k": 0.924, "along_x_y_and_z_at_300_k_w_per_m_k": [0.926, 0.928, 0.919], "by_temperature_w_per_m_k": {"100 K": 0.423, "150 K": 0.605, "200 K": 0.746, "250 K": 0.849, "300 K": 0.924, "400 K": 1.02, "500 K": 1.07, "600 K": 1.1}}, "dielectric_response": {"method": "Perturbation theory in r²SCAN+rVV10 by our DFT code, on a shifted 2×2×2 mesh, with the ions' part from the harmonic modes at Γ. One soft mode can dominate that part in a cell.", "known_error": "These weren't themselves checked against measurements. In 356 oxide cells both constants were a median 2% above those of a method in VASP, whose static constant erred by about 25% against measured oxides. That one was 1.6 to 1.8 times too high for five of nine films with much La or Zr, and only 0.4 to 0.6 of the four highest measured constants, those of Nb₂O₅, SrTa₂O₆, LaLuO₃ and a bismuth borate.", "electronic_dielectric_constant": 4.81, "static_dielectric_constant": 25.9, "mean_born_charges_e": {"Hf": 5.23, "O": -2.55, "Ti": 4.77}}, "run_times": ["r²SCAN+rVV10 relaxation, perturbation theory with a field and Allen–Feldman sums in our DFT code (102 atoms): 824 s on 16 vCPUs (AMD EPYC)."]}